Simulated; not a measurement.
{"formula": "Ag2VF8", "space_group": "C2/m", "property": "electric field gradients and quadrupole couplings", "method": {"name": "r²SCAN+rVV10", "program": "dft", "known_error": "In our tests on 74 crystals, none a known magnet or with a U, 83 quadrupole couplings lay typically 10% from the measured ones, but small ones can be far off, and in four salts with nearly degenerate d orbitals Fe's Mössbauer splittings were mostly 1.6 to 3 times too large."}, "notes": ["The gradients are for atoms at rest. Vzz is the tensor's principal value of largest size. A coupling is the size of eQVzz/h, for the isotope's tabulated quadrupole moment Q (Stone, IAEA, INDC(NDS)-0833, 2021). A site's number counts its element's sites in the structure's order.", "The gradients are those of the magnetic state, whose order, uneven filling of the orbitals or slight distortion can give a site a gradient or an asymmetry that the structure's symmetry forbids. Where it makes a site's atoms differ, the largest is given. An NQR line leaves out the hyperfine field of that order, which would split it.", "The remaining notes are on the crystal's structure and ground state.", "Without a U, r²SCAN+rVV10 can turn an insulating oxide or halide with moments into a metal.", "r²SCAN+rVV10 can give a metal moments that are too large, or that the real one lacks, and can choose the wrong order."], "caution": "Some of these results are doubtful; see the notes after them.", "structure": {"cell": {"a": 9.34, "b": 7.376, "c": 4.392, "beta": 105.76}, "sites": [["Ag", "4i", 0.3576, 0, 0.6768], ["V", "2a", 0, 0, 0], ["F", "4i", 0.1196, 0, 0.7487], ["F", "4i", 0.392, 0, 0.2007], ["F", "8j", 0.1145, 0.1713, 0.2353]], "relaxed_in": "r²SCAN+rVV10", "starting_structure": "a calculated one from the Alexandria database"}, "values": {"sites": {"Ag": {"Vzz_1e21_V_per_m2": 6.97, "asymmetry": 0.84}, "V": {"Vzz_1e21_V_per_m2": -1.01, "asymmetry": 0.22, "Vzz_axis": "at 32° to its shortest bond (to F)", "isotope": "51V", "quadrupole_coupling_size_MHz": 1.28, "highest_NQR_line_MHz": 0.272}, "F1": {"Vzz_1e21_V_per_m2": 8.49, "asymmetry": 0.0}, "F2": {"Vzz_1e21_V_per_m2": 11.1, "asymmetry": 0.99}, "F3": {"Vzz_1e21_V_per_m2": 7.7, "asymmetry": 0.35}}}, "ground_state": {"method": "r²SCAN+rVV10", "program": "dft", "energy_above_hull_meV_per_atom": 41, "magnetic_order": "ferromagnetic", "kind_of_order_is_decided_in_this_method": false}, "notes_on_the_results": {"notes": ["By Löwdin's projections, V's d orbitals hold 2.91 electrons, and dxy + dx²−y² − (dxz + dyz)/2 − dz² is 0.00, with z along the axis of Vzz. These counts move charge from anions to cations, so they compare only between sites with like neighbours, and to about 0.03 electron. A positive imbalance makes Vzz more positive, but uneven p orbitals, which aren't counted, often outweigh it.", "At Ag, F1, F2 and F3, a coarser mesh of k-points may change the gradient by up to a quarter, or by 0.04 × 10²¹ V/m² where it is small.", "Where the asymmetry is near 1, Vzz's sign and axis say little.", "The remaining notes are on the crystal's structure and ground state.", "The crystal's relaxation moved far from the starting structure.", "The magnetic order is undecided, since the lowest states are too close to rank with confidence."]}, "run_times": {"this_property": ["r²SCAN+rVV10 single point with electric field gradients, 2 runs (11 atoms, spin-polarised): 36 s (660 k-points) and 70 s (1,344 k-points) on 16 vCPUs (AMD EPYC).", "r²SCAN+rVV10 single point (11 atoms, 660 k-points, spin-polarised): 43 s on 16 vCPUs (AMD EPYC).", "Together these used 40 vCPU-minutes."]}}